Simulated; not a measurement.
{"formula": "Li6Br5Cl", "space_group": "C2/m", "property": "Bader charges", "method": {"name": "r²SCAN, with Bader's analysis of the density", "program": "our DFT code", "known_error": "In our tests on over 100 crystals, our DFT code's and VASP's mean charges of an element differed by 0.01 e in the median, and by about 0.3 e at most, in perchlorates, where our DFT code's match a calculation with all the electrons."}, "notes": ["A Bader charge is not an oxidation state: in a salt it's usually smaller, and in an alloy it also counts how the atoms share the space.", "Our own script averages the atoms' charges, and gives any maximum of the density on a bond between two like atoms of a non-metal or metalloid to those atoms.", "The remaining notes are on the crystal's structure and ground state.", "The gap of a halide in r²SCAN is typically 25 to 35% too narrow, by our tests."], "values": {"mean_charges_e": {"Li": 0.91, "Br": -0.91, "Cl": -0.93}, "mean_basin_volumes_Å3": {"Li": 3.9, "Br": 36.7, "Cl": 32.5}}, "structure": {"cell": {"a": 6.643, "b": 11.509, "c": 6.639, "beta": 109.46}, "sites": [["Li", "4i", 0.2597, 0, 0.7446], ["Li", "8j", 0.2427, 0.3391, 0.7456], ["Br", "2a", 0, 0, 0], ["Br", "4g", 0, 0.3342, 0], ["Br", "4h", 0, 0.167, 0.5], ["Cl", "2d", 0, 0.5, 0.5]], "relaxed_in": "r²SCAN", "starting_structure": "a calculated one from the Alexandria database"}, "ground_state": {"method": "r²SCAN", "program": "our DFT code", "energy_above_hull_meV_per_atom": 11, "magnetic_order": "none"}, "run_times": {"this_property": ["Our DFT code, r²SCAN single point with Bader charges (12 atoms, 192 k-points): 13 s on 4 vCPUs (Intel Xeon)."]}}